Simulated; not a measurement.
{"material": "amorphous As₃₅Sb₁₇Te₄₈", "family": "chalcogenide glasses", "design": {"Ge": 0, "As": 35, "Sb": 17, "Si": 0, "Ga": 0, "chalcogens": {"Te": 100}}, "nominal_atomic_percent": {"As": 35, "Sb": 17, "Te": 48.0}, "method": "One small cell of this glass, which a learned potential quenched from the melt. r²SCAN-D3 in the DFT code relaxed the atoms without spin, in a cell whose volume the potential had set, and HSE06 was run on the result. A gap lies between a cell's highest filled and lowest empty levels at Γ. The gap without tail states leaves about four orbitals per hundred atoms out of each band. The formation energy is from the elements' crystals, with no correction. The quench is many orders of magnitude faster than any real melt's, and the glass has no hydrogen or pores, so a deposited film may be denser or lighter. This composition may crystallise or unmix when it is really melted. In tests r²SCAN-D3 lowered the potential's resting cells by 20 to 75 meV/atom, so the potential's structures are approximate. No glass with Sb and without Ge was compared with measurements. In such selenides this potential has given Sb four Se at 2.72 Å, where measured Ge–Ga–Sb–Se glasses have three at 2.58 Å, so this network may be its artefact.", "check_against_measurements": "None of these values has been checked against measurements.", "atoms_in_the_cell": {"As": 28, "Sb": 14, "Te": 39}, "shows_crystalline_order": false, "formation_energy_ev_per_atom": 0.077, "r2scan_gap_ev": 0.545, "r2scan_gap_without_tail_states_ev": 0.995, "hse06_gap_ev": 0.803, "hse06_gap_without_tail_states_ev": 1.286, "relaxation": {"converged": true, "steps": 14, "energy_change_ev": -2.413, "largest_force_left_ev_per_angstrom": 0.038}, "structure_from_the_learned_potential": {"cubic_cell_side_angstrom": 13.759, "positions_angstrom": {"As": [[3.49, 12.851, 12.138], [3.952, 4.239, 0.55], [4.644, 13.23, 9.948], [1.825, 11.531, 10.806], [2.23, 1.198, 12.654], [8.206, 10.316, 13.468], [3.016, 1.991, 1.178], [12.265, 12.086, 2.211], [11.73, 2.296, 3.074], [1.74, 13.075, 7.293], [8.596, 4.802, 3.431], [2.953, 5.142, 7.318], [0.402, 13.346, 9.958], [10.57, 5.09, 1.967], [8.226, 13.217, 10.695], [11.915, 6.1, 3.796], [6.495, 11.522, 10.145], [1.463, 9.009, 7.441], [0.495, 10.599, 2.509], [12.557, 3.941, 4.837], [0.882, 10.849, 0.044], [3.199, 11.623, 8.681], [13.305, 8.379, 1.889], [5.992, 10.714, 12.465], [1.919, 7.484, 1.692], [0.343, 0.219, 0.247], [3.154, 5.189, 9.788], [9.691, 11.696, 12.077]], "Sb": [[2.953, 2.404, 7.299], [4.508, 10.344, 5.825], [10.995, 4.479, 8.294], [6.621, 4.598, 9.214], [10.413, 12.158, 5.646], [7.697, 2.11, 8.193], [7.057, 6.539, 2.039], [8.148, 12.037, 1.864], [12.388, 11.468, 9.044], [3.523, 11.937, 2.169], [9.343, 6.527, 11.936], [0.683, 4.26, 10.503], [8.675, 2.546, 13.522], [5.529, 5.198, 6.577]], "Te": [[2.228, 2.133, 4.408], [5.591, 10.196, 3.139], [9.903, 9.82, 10.274], [10.853, 13.593, 8.134], [4.146, 2.748, 10.118], [13.227, 6.8, 9.995], [12.732, 0.063, 4.234], [5.846, 8.268, 7.746], [1.69, 5.479, 13.706], [5.935, 8.156, 11.79], [3.982, 8.394, 9.778], [12.786, 9.124, 13.174], [8.139, 13.662, 4.77], [5.105, 0.492, 1.803], [7.122, 4.957, 12.72], [10.311, 10.463, 3.025], [13.282, 7.204, 7.28], [0.03, 2.804, 8.193], [7.638, 2.597, 2.425], [13.395, 2.655, 1.076], [8.859, 6.428, 8.756], [10.117, 2.664, 10.337], [9.638, 2.994, 6.322], [1.259, 4.712, 4.113], [4.535, 5.258, 2.923], [6.745, 0.716, 12.463], [3.235, 12.868, 4.932], [9.847, 7.453, 0.956], [8.622, 10.233, 6.915], [12.451, 0.031, 11.982], [5.693, 2.31, 6.036], [10.097, 7.038, 5.464], [0.032, 11.118, 6.46], [2.541, 8.41, 5.129], [6.876, 12.39, 7.013], [11.25, 4.424, 12.284], [7.618, 8.129, 4.36], [2.912, 9.17, 13.696], [10.125, 0.067, 0.732]]}}, "structure_relaxed_by_dft": {"cubic_cell_side_angstrom": 13.759, "positions_angstrom": {"As": [[3.503, 12.833, 12.221], [4.11, 3.932, 0.643], [4.608, 13.35, 10.012], [1.729, 11.706, 10.853], [2.266, 1.234, 12.674], [8.275, 10.232, 13.233], [2.906, 1.806, 1.331], [12.139, 11.841, 2.053], [11.663, 1.958, 2.895], [1.659, 13.235, 7.286], [8.223, 4.689, 3.28], [2.981, 5.04, 7.288], [0.811, 0.079, 9.949], [10.422, 4.92, 2.167], [8.234, 13.3, 10.739], [11.821, 5.76, 3.993], [6.475, 11.674, 10.095], [1.399, 8.97, 7.419], [0.413, 10.354, 2.47], [12.438, 3.485, 4.859], [0.841, 10.837, 0.032], [3.137, 11.746, 8.757], [13.414, 8.086, 1.725], [6.027, 10.609, 12.316], [2.108, 7.411, 1.551], [0.302, 0.261, 0.144], [3.082, 5.323, 9.766], [9.73, 11.686, 11.872]], "Sb": [[2.755, 2.364, 7.476], [4.651, 10.445, 5.962], [10.843, 4.876, 8.155], [6.449, 4.697, 9.453], [10.601, 12.111, 5.76], [7.59, 2.187, 8.584], [6.866, 6.417, 1.739], [8.18, 12.061, 1.455], [12.619, 11.929, 9.309], [3.323, 11.789, 2.436], [9.027, 6.738, 12.063], [0.658, 4.411, 10.438], [8.705, 2.483, 13.464], [5.567, 4.997, 6.712]], "Te": [[2.402, 2.277, 4.557], [5.613, 10.302, 3.283], [9.976, 10.05, 9.556], [11.042, 0.098, 7.997], [4.038, 2.938, 10.389], [13.076, 6.924, 9.945], [12.902, 13.607, 3.946], [5.985, 7.929, 7.065], [2.055, 5.477, 13.545], [5.864, 8.093, 11.465], [4.202, 8.707, 9.385], [12.737, 9.092, 13.168], [8.382, 13.66, 4.849], [4.976, 0.283, 2.016], [6.882, 4.931, 12.923], [10.088, 10.483, 2.955], [13.434, 7.041, 7.225], [13.73, 2.872, 8.214], [7.688, 2.351, 2.31], [13.313, 2.665, 0.987], [8.707, 6.523, 9.026], [10.534, 3.127, 10.386], [9.35, 3.078, 6.59], [0.891, 4.592, 4.073], [4.635, 4.979, 2.976], [6.763, 0.514, 12.685], [3.35, 13.025, 5.172], [9.974, 7.282, 1.169], [8.75, 10.177, 7.064], [12.572, 0.248, 11.721], [5.735, 1.758, 6.463], [10.299, 7.318, 5.562], [13.707, 11.112, 6.665], [2.52, 8.592, 5.13], [6.879, 12.655, 6.966], [11.121, 4.886, 12.416], [7.69, 7.82, 4.543], [3.021, 9.373, 0.022], [10.267, 13.652, 0.292]]}}, "run_times": ["a learned potential's quench at 0.5 K/ps in LAMMPS, 4 melts to a run, 4 runs (400 atoms): 6,191 to 6,491 s each on 4 vCPUs (AMD EPYC).", "a learned potential's quench of 6 small cells in LAMMPS (81 atoms): 261 s on 4 vCPUs (AMD EPYC).", "r²SCAN-D3 relaxation, 6 runs (80 to 81 atoms): 163 to 641 s each on 16 vCPUs (AMD EPYC).", "r²SCAN-D3 single point, 6 runs (80 to 81 atoms): 9 to 19 s each on 16 vCPUs (AMD EPYC, Intel Xeon).", "HSE06 single point, 6 runs (80 to 81 atoms): 25 to 57 s each on 16 vCPUs (AMD EPYC)."]}